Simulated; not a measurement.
{"formula": "Ca6CuGa5", "space_group": "Cmmm", "property": "electric field gradients and quadrupole couplings", "method": {"name": "r²SCAN", "program": "dft", "known_error": "In our tests on 74 crystals, 83 quadrupole couplings of various elements lay typically 10% from the measured ones, and within 25% four times in five, though small ones can be far off."}, "notes": ["The gradients are for atoms at rest. Vzz is the tensor's principal value of largest size. A coupling is the size of eQVzz/h, for the isotope's tabulated quadrupole moment Q (Stone, IAEA, INDC(NDS)-0833, 2021). A site's number counts its element's sites in the structure's order."], "caution": "Some of these results are doubtful; see the notes after them.", "structure": {"cell": {"a": 5.121, "b": 15.378, "c": 7.292}, "sites": [["Ca", "4k", 0, 0, 0.246], ["Ca", "8n", 0, 0.3359, 0.2488], ["Cu", "2b", 0.5, 0, 0], ["Ga", "2c", 0.5, 0, 0.5], ["Ga", "4i", 0, 0.1696, 0], ["Ga", "4j", 0, 0.1682, 0.5]], "relaxed_in": "r²SCAN", "starting_structure": "a calculated one from the Alexandria database"}, "values": {"sites": {"Ca1": {"Vzz_1e21_V_per_m2": -0.09, "asymmetry": 0.38, "isotope": "43Ca", "quadrupole_coupling_size_MHz": 0.086, "highest_NQR_line_MHz": 0.018}, "Ca2": {"Vzz_1e21_V_per_m2": -0.4, "asymmetry": 0.35, "isotope": "43Ca", "quadrupole_coupling_size_MHz": 0.397, "highest_NQR_line_MHz": 0.084}, "Cu": {"Vzz_1e21_V_per_m2": -0.86, "asymmetry": 0.05, "Vzz_axis": "along c", "isotope": "63Cu", "quadrupole_coupling_size_MHz": 4.6, "highest_NQR_line_MHz": 2.3}, "Ga1": {"Vzz_1e21_V_per_m2": -2.94, "asymmetry": 0.19, "isotope": "69Ga", "quadrupole_coupling_size_MHz": 12.1, "highest_NQR_line_MHz": 6.11}, "Ga2": {"Vzz_1e21_V_per_m2": null}, "Ga3": {"Vzz_1e21_V_per_m2": null}}}, "ground_state": {"method": "r²SCAN", "program": "dft", "energy_above_hull_meV_per_atom": 80, "magnetic_order": "none"}, "notes_on_the_results": {"notes": ["In 10²¹ V/m², Vzz comes out as −0.62 (asymmetry 0.39) at Ga2 and +0.29 (asymmetry 0.34) at Ga3. That isn't given as a value, since it changes much with the k-points.", "At Cu, a coarser mesh of k-points changes the gradient by 10%.", "By Löwdin's projections, Cu's d orbitals hold 9.78 electrons, and dxy + dx²−y² − (dxz + dyz)/2 − dz² is 0.00, with z along the axis of Vzz. These counts move charge from anions to cations, so they compare only between sites with like neighbours, and to about 0.03 electron. A positive imbalance makes Vzz more positive, but uneven p orbitals, which aren't counted, often outweigh it.", "At Ca1, Ca2 and Ga1, a coarser mesh of k-points may change the gradient by up to a quarter, or by 0.04 × 10²¹ V/m² where it is small.", "The remaining notes are on the crystal's structure and ground state.", "The crystal's relaxation began in space group P2/m with 12 atoms in the primitive cell, and ended within 0.03 Å of the higher symmetry of space group Cmmm."]}, "run_times": {"this_property": ["r²SCAN single point with electric field gradients, 2 runs (12 atoms): 15 s (300 k-points) and 33 s (648 k-points) on 16 vCPUs (AMD EPYC).", "r²SCAN single point (12 atoms, 300 k-points): 20 s on 16 vCPUs (AMD EPYC).", "Together these used 18 vCPU-minutes."]}}